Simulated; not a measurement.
{"subject": "Diffusion of one Fe adatom at an A step (with a square microfacet) of Rh(111)", "series": ["Adatoms at an A step (with a square microfacet) of Rh(111), in which the adatom changes", "Fe adatoms at an A step (with a square microfacet) of metals' close-packed faces, in which the substrate's metal changes"], "substrate": "The cell has Rh₈₀ and one adatom, in 10.69 × 11.02 Å at 90°, and is 24.1 Å high. It was cut from the fcc crystal (a = 3.780 Å in PBEsol), with close-packed rows along x, and its lowest 40 atoms are held. The slab is the vicinal (3 2 2) face, whose straight steps have no kinks and lie only four or five rows apart. The clean slab was relaxed in each semilocal method, also from one random shake, which found nothing lower by over 0.02 eV. No other reconstruction was tried, whatever the real face does.", "method": {"PBEsol": "Plane-wave PAW in the DFT code, with a cutoff of 420 eV (the middle of a smooth one), 3 × 3 k-points centred on Γ, Gaussian smearing of 0.15 eV extrapolated to zero, and a dipole correction. Spin is collinear, with a free moment. Each site and saddle is converged to 0.03 eV/Å on DFT's own forces, and each saddle's DFT curvature along its path is negative or nearly zero, unless a doubt says otherwise. Forces had an SCF tolerance of 1e-6 eV an atom, which is looser than the default. Each energy had the default, and the program's search for lower electronic states. In a magnetic slab that search keeps the order of the slab's moments.", "r²SCAN+rVV10": "Converged in the same way at its own lattice constant (+0.2%), with a cutoff of 510 eV. Its points began at PBEsol's, and it had no search of its own for other sites or paths.", "RPBE": "Converged in the same way at its own lattice constant (+1.9%), with a cutoff of 420 eV. Its points began at PBEsol's, and it had no search of its own for other sites or paths.", "search": "The learned potential PET-OMat-S v1.0.0, corrected to this case's 33 PBEsol points, proposed the structures. From 18 unlike places it found 6 sites and traced 7 paths between sites, and 3 exchanges with one surface atom, of which DFT followed the lowest if it came within about 0.6 eV of the hops. Every energy here is DFT's, but which sites a saddle joins, and the stability of each point in other directions, rest on that corrected potential.", "left_out": "The energies have no zero-point or thermal part, and no spin–orbit coupling. The cell is neutral, and the surface has no defects but those named."}, "known_errors": ["Against 5 measured barriers along steps, r²SCAN+rVV10's median error is 35% (0.27 eV), and against 10 measured Ehrlich–Schwoebel barriers it is 0.15 eV (120% of their mean size), with 0.68 eV the worst. PBEsol's are 39% and 136%, and RPBE's 30% and 98%. Always guessing the median measured value would err by 18% and 0.05 eV (44%), so both miss our marks. It was noticed afterwards that one measured descent probably counts from a trap at the step's brink. Counted so, r²SCAN+rVV10's median error falls to 0.10 eV (85%), which still misses. Real steps have kinks, at which descent can be easier. On flat faces, mostly of metals, r²SCAN+rVV10's barriers have a median error of 26% against 87 measurements, which misses our mark of 20%.", "Against 26 measured adsorption energies of metal atoms, nearly all on metals, r²SCAN+rVV10's median error is 26% (0.53 eV; always guessing the measured median gives 15%), and it binds too strongly in 21. That misses our mark of 10%.", "A harder search from other starts, begun on another potential, was made for 7 random cases of this sort (1 slower one had not ended, and may do worse). It changed none of 27 barriers by over 0.03 eV, and 1 more had a value in only one of the searches. Rearranged structures are only met by chance, and it met one over 0.1 eV below the usual search's lowest in none of those cases.", "In 4 random cases at steps, one more layer with a finer k-mesh and more vacuum changed barriers by a mean of 0.02 eV (4% of their mean size) and at most 0.05 eV, and adsorption energies by a mean of 0.01 eV (1% or less of their mean size) and at most 0.01 eV. It changed one case's Ehrlich–Schwoebel barriers by more, from +0.09 to -0.06 eV by a hop, and from -0.07 to -0.16 by exchange. Wider terraces weren't tried. "], "meanings": "An adsorption energy is from the clean slab and the free atom, and is negative where the atom binds. The terrace's hop runs along the step, between the first and second rows behind the edge's own. A barrier for descending counts from the lowest site at the brink, or from the terrace's if the brink has none. An Ehrlich–Schwoebel barrier is the descent's saddle less that of the terrace's hop. In an exchange the adatom takes the place of an atom of the edge, and pushes it out to the step's foot. Exchange on the terrace and along the foot isn't covered, though on some (100) faces it is the terrace's easier move.", "doubts": ["Some of these results are doubtful; see the notes after them."], "energies_eV": {"barrier for hopping on the terrace": {"PBEsol": 0.215, "r²SCAN+rVV10": 0.197, "RPBE": 0.184}, "barrier for hopping along the step's foot": {"PBEsol": 0.639, "r²SCAN+rVV10": 0.525, "RPBE": 0.545}, "barrier for descending by a hop": {"PBEsol": 0.599, "r²SCAN+rVV10": 0.554, "RPBE": 0.495}, "Ehrlich–Schwoebel barrier, by a hop": {"PBEsol": 0.55, "r²SCAN+rVV10": 0.567, "RPBE": 0.465}, "barrier for descending by exchange": {"PBEsol": 0.488, "r²SCAN+rVV10": 0.436, "RPBE": 0.413}, "Ehrlich–Schwoebel barrier, by exchange": {"PBEsol": 0.439, "r²SCAN+rVV10": 0.449, "RPBE": 0.383}, "energy at the step's foot, from the terrace": {"PBEsol": -1.02, "r²SCAN+rVV10": -0.988, "RPBE": -0.85}, "adsorption energy at the step's foot": {"PBEsol": -5.73, "r²SCAN+rVV10": -5.277, "RPBE": -4.439}}, "agreement_between_methods": ["The barrier for hopping along the step's foot spans 0.114 eV among these 3 methods, or 20% of their mean size.", "The adsorption energy at the step's foot spans 1.291 eV among these 3 methods, or 25% of their mean size.", "Of descent by a hop and descent by exchange, descent by exchange is lower in PBEsol, r²SCAN+rVV10 and RPBE.", "They agree on the sign of each energy that more than one of them gives."], "rates_per_second": {"about": "At 25, 100, 250 and 400 °C, for crossing one copy of that saddle from the site that its barrier counts from, by transition-state theory with no tunnelling or recrossing. Every method takes PBEsol's prefactors, which treat the adatom alone, on a held slab, as a quantum harmonic oscillator. The prefactors haven't been checked against measurements, and an error of 0.1 eV in a barrier changes a rate 49-fold at 25 °C and 5.6-fold at 400 °C.", "hopping on the terrace": {"prefactor": "2.9e12, 2.9e12, 2.9e12, 2.9e12 (from vibrations of 3.7, 3.7 and 7.1 THz at the site, and 4.8 and 7.2 THz across the saddle)", "PBEsol": "6.6e8, 3.6e9, 2.4e10, 7.0e10", "r²SCAN+rVV10": "1.3e9, 6.2e9, 3.6e10, 9.6e10", "RPBE": "2.2e9, 9.3e9, 4.8e10, 1.2e11", "fastest_over_slowest": "3.3, 2.6, 2, 1.7"}, "hopping along the step's foot": {"prefactor": "5.9e12, 5.9e12, 5.8e12, 5.8e12 (from vibrations of 4.4, 4.4 and 6.5 THz at the site, and 3.0 and 7.1 THz across the saddle)", "PBEsol": "9.4e1, 1.4e4, 4.1e6, 9.6e7", "r²SCAN+rVV10": "7.9e3, 4.8e5, 5.1e7, 6.8e8", "RPBE": "3.6e3, 2.6e5, 3.3e7, 4.8e8", "fastest_over_slowest": "85, 35, 13, 7.1"}, "descending by a hop": {"prefactor": "2.8e12, 2.8e12, 2.8e12, 2.8e12 (from vibrations of 3.4, 3.8 and 7.1 THz at the site, and 4.8 and 6.9 THz across the saddle)", "PBEsol": "2.1e2, 2.3e4, 4.7e6, 9.1e7", "r²SCAN+rVV10": "1.2e3, 9.2e4, 1.3e7, 2.0e8", "RPBE": "1.2e4, 5.8e5, 4.8e7, 5.5e8", "fastest_over_slowest": "57, 25, 10, 6"}, "descending by exchange": {"prefactor": "2.9e12, 2.9e12, 2.9e12, 2.9e12 (assumed to be that for hopping on the terrace, so these rates may be tenfold off or more)", "PBEsol": "1.6e4, 7.3e5, 5.7e7, 6.3e8", "r²SCAN+rVV10": "1.2e5, 3.7e6, 1.8e8, 1.6e9", "RPBE": "3.0e5, 7.5e6, 3.0e8, 2.3e9", "fastest_over_slowest": "19, 10, 5.3, 3.6"}}, "sites_and_saddles_in_PBEsol": {"terrace site": {"nearest_neighbours_A": "3 Rh at 2.35", "distance_beyond_the_edge's_row_A": -2.99, "height_over_the_edge's_row_A": 1.79, "most_displaced_atom_of_the_slab": "Rh, by 0.09 Å", "adatom's_Bader_charge_e": 0.49, "adatom's_Hirshfeld_moment_muB": 3.34, "cell's_moment_muB": 3.96, "change_in_the_work_function_eV": -0.4, "atoms_around_the_adatom_A": "Fe 0.00 0.00 0.00; Rh 0.00 1.26 -1.98; Rh 1.41 -1.12 -1.52; Rh -1.41 -1.12 -1.52; Rh 0.00 -3.30 -1.15; Rh 2.68 1.18 -1.99; Rh -2.68 1.18 -1.99; Rh 0.00 -0.75 -3.81"}, "saddle on the terrace": {"energy_over_the_terrace_site_eV": 0.215, "nearest_neighbours_A": "1 Rh at 2.28, 1 Rh at 2.29", "distance_beyond_the_edge's_row_A": -3.42, "height_over_the_edge's_row_A": 1.83, "most_displaced_atom_of_the_slab": "Rh, by 0.13 Å", "adatom's_Bader_charge_e": 0.48, "adatom's_Hirshfeld_moment_muB": 3.35, "cell's_moment_muB": 3.72, "change_in_the_work_function_eV": -0.43, "adatom's_rough_share_of_the_motion_along_the_path": 0.96, "atoms_around_the_adatom_A": "Fe 0.00 0.00 0.00; Rh -0.64 -1.61 -1.49; Rh 0.80 0.84 -1.97; Rh -1.89 0.74 -1.88; Rh 2.07 -1.48 -1.46; Rh -3.27 -1.51 -1.51; Rh -0.58 3.05 -2.41; Rh 0.76 -3.74 -1.11; Rh 0.76 -1.18 -3.77; Rh 3.45 0.75 -1.95"}, "site at the brink": {"energy_over_the_terrace_site_eV": 0.166, "nearest_neighbours_A": "1 Rh at 2.33, 2 Rh at 2.36", "distance_beyond_the_edge's_row_A": -0.72, "height_over_the_edge's_row_A": 1.77, "most_displaced_atom_of_the_slab": "Rh, by 0.09 Å", "adatom's_Bader_charge_e": 0.44, "adatom's_Hirshfeld_moment_muB": 3.31, "cell's_moment_muB": 3.88, "change_in_the_work_function_eV": -0.39, "atoms_around_the_adatom_A": "Fe 0.00 0.00 0.00; Rh 0.00 1.23 -1.98; Rh -1.39 -1.11 -1.55; Rh 1.39 -1.11 -1.55; Rh 2.67 1.15 -1.98; Rh -2.67 1.15 -1.98; Rh 0.00 -0.82 -3.77"}, "saddle of the descent by a hop": {"energy_over_the_terrace_site_eV": 0.765, "nearest_neighbours_A": "2 Rh at 2.27", "distance_beyond_the_edge's_row_A": 0.81, "height_over_the_edge's_row_A": 1.63, "most_displaced_atom_of_the_slab": "Rh, by 0.08 Å", "adatom's_Bader_charge_e": 0.43, "adatom's_Hirshfeld_moment_muB": 3.45, "cell's_moment_muB": 3.99, "change_in_the_work_function_eV": -0.46, "adatom's_rough_share_of_the_motion_along_the_path": 0.98, "atoms_around_the_adatom_A": "Fe 0.00 0.00 0.00; Rh 1.41 0.47 -1.71; Rh -1.41 0.47 -1.71; Rh 0.00 2.66 -2.13; Rh 1.34 -1.56 -3.41; Rh -1.34 -1.56 -3.41; Rh 0.00 0.69 -3.95"}, "saddle of the descent by exchange": {"energy_over_the_terrace_site_eV": 0.654, "nearest_neighbours_A": "1 Rh at 2.24, 1 Rh at 2.32, 1 Rh at 2.52, 1 Rh at 2.56", "distance_beyond_the_edge's_row_A": -0.62, "height_over_the_edge's_row_A": 1.12, "most_displaced_atom_of_the_slab": "Rh, by 1.24 Å, with its neighbours 1 Fe at 2.24, 1 Rh at 2.40, 1 Rh at 2.44, 1 Rh at 2.73 Å", "adatom's_Bader_charge_e": 0.46, "adatom's_Hirshfeld_moment_muB": 3.16, "cell's_moment_muB": 3.94, "change_in_the_work_function_eV": -0.19, "adatom's_rough_share_of_the_motion_along_the_path": 0.39, "atoms_around_the_adatom_A": "Fe 0.00 0.00 0.00; Rh -0.99 -1.86 -0.77; Rh 1.04 1.50 -1.42; Rh -1.66 1.36 -1.32; Rh 2.24 -0.82 -0.93; Rh 0.99 -0.59 -3.15; Rh -3.18 -0.79 -0.92; Rh -1.65 -0.61 -3.10; Rh -0.34 1.68 -3.63; Rh -0.27 -2.94 -2.78; Rh -0.34 3.65 -1.82; Rh 3.66 1.39 -1.38"}, "site at the step's foot": {"energy_over_the_terrace_site_eV": -1.02, "nearest_neighbours_A": "2 Rh at 2.41, 2 Rh at 2.52, 1 Rh at 2.62", "distance_beyond_the_edge's_row_A": 2.17, "height_over_the_edge's_row_A": -0.12, "most_displaced_atom_of_the_slab": "Rh, by 0.07 Å", "adatom's_Bader_charge_e": 0.52, "adatom's_Hirshfeld_moment_muB": 3.25, "cell's_moment_muB": 3.64, "change_in_the_work_function_eV": -0.14, "atoms_around_the_adatom_A": "Fe 0.00 0.00 0.00; Rh 1.38 0.12 -1.97; Rh -1.38 0.12 -1.97; Rh 1.34 2.12 -0.29; Rh -1.34 2.12 -0.29; Rh 0.00 -2.12 -1.55; Rh 0.00 2.39 -2.51; Rh 2.68 -2.14 -1.60; Rh -2.68 -2.14 -1.60"}, "saddle along the step's foot": {"energy_over_the_terrace_site_eV": -0.381, "nearest_neighbours_A": "1 Rh at 2.29, 1 Rh at 2.53, 1 Rh at 2.54, 1 Rh at 2.73", "distance_beyond_the_edge's_row_A": 2.82, "height_over_the_edge's_row_A": -0.23, "most_displaced_atom_of_the_slab": "Rh, by 0.16 Å", "adatom's_Bader_charge_e": 0.53, "adatom's_Hirshfeld_moment_muB": 3.4, "cell's_moment_muB": 4.1, "change_in_the_work_function_eV": -0.2, "adatom's_rough_share_of_the_motion_along_the_path": 0.95, "atoms_around_the_adatom_A": "Fe 0.00 0.00 0.00; Rh 0.00 0.84 -2.13; Rh -1.35 -1.47 -1.56; Rh 1.35 -1.47 -1.56; Rh 0.00 2.71 -0.33; Rh -2.68 0.78 -1.98; Rh 2.68 0.78 -1.98; Rh -2.67 2.79 -0.32; Rh 2.68 2.79 -0.32; Rh 0.00 -3.77 -1.16; Rh 0.00 -1.15 -3.89; Rh -1.34 3.06 -2.53; Rh 1.35 3.06 -2.53"}}, "clean_surface": {"work_function_eV": {"PBEsol": 5.1, "r²SCAN+rVV10": 5.03, "RPBE": 4.79}, "largest_Hirshfeld_moment_of_an_atom_muB": {"PBEsol": 0.0, "r²SCAN+rVV10": 0.74, "RPBE": 0.0}}, "free_atom": {"moment_muB": {"PBEsol": 4.0, "r²SCAN+rVV10": 4.0, "RPBE": 4.0}}, "notes_on_the_results": {"doubts": ["The clean slab is magnetic in r²SCAN+rVV10 (up to 0.74 μB on an atom), but not in PBEsol and RPBE. That magnetism may be an error of the functional, which its values then carry."]}, "run_times": ["r²SCAN+rVV10 relaxation of a bulk metal in the DFT code (1 atoms): 9 s on 8 vCPUs (AMD EPYC).", "r²SCAN+rVV10 relaxation of a clean slab (80 atoms): 2,381 s on 16 vCPUs (AMD EPYC).", "PBEsol relaxation of a bulk metal in the DFT code (1 atoms): 8 s on 8 vCPUs (AMD EPYC).", "PBEsol relaxation of a clean slab, 2 runs (80 atoms): 177 to 420 s each on 16 vCPUs (AMD EPYC).", "search for sites and paths on the learned potential PET-OMat-S v1.0.0 (81 atoms): 173 s on 8 vCPUs (Intel Xeon).", "PBEsol single points that steer the search in the DFT code, 8 runs (81 atoms): 11 to 30 s each on one H100.", "search for sites and paths on the learned potential PET-OMat-S v1.0.0, corrected to the DFT points so far, 2 runs (81 atoms): 223 to 307 s each on 8 vCPUs (AMD EPYC).", "PBEsol points that settle a minimum, and its search for lower states, in the DFT code, 3 runs (81 atoms): 32 to 58 s each on one H100.", "PBEsol points that settle a saddle, and its search for lower states, in the DFT code, 4 runs (81 atoms): 38 to 60 s each on one H100.", "PBEsol single point of a clean slab, with the search for lower states, in the DFT code (80 atoms): 501 s on 16 vCPUs (AMD EPYC).", "PBEsol states of a free atom in the DFT code (1 atoms): 20 s on 8 vCPUs (AMD EPYC).", "PBEsol single points for the adatom's vibrations in the DFT code, 6 runs (81 atoms): 31 to 41 s each on one H100.", "r²SCAN+rVV10 single point of a clean slab, with the search for lower states, in the DFT code (80 atoms): 1,516 s on 16 vCPUs (AMD EPYC 9755).", "r²SCAN+rVV10 states of a free atom in the DFT code (1 atoms): 74 s on 8 vCPUs (AMD EPYC).", "r²SCAN+rVV10 points that settle a minimum, and its search for lower states, in the DFT code, 3 runs (81 atoms): 60 to 71 s each on one H100.", "r²SCAN+rVV10 points that settle a saddle, and its search for lower states, in the DFT code, 4 runs (81 atoms): 71 to 117 s each on one H100.", "RPBE relaxation of a bulk metal in the DFT code (1 atoms): 8 s on 8 vCPUs (AMD EPYC).", "RPBE relaxation of a clean slab, 2 runs (80 atoms): 194 to 525 s each on 16 vCPUs (AMD EPYC).", "RPBE single point of a clean slab, with the search for lower states, in the DFT code (80 atoms): 476 s on 16 vCPUs (AMD EPYC).", "RPBE states of a free atom in the DFT code (1 atoms): 76 s on 8 vCPUs (AMD EPYC).", "RPBE points that settle a minimum, and its search for lower states, in the DFT code, 3 runs (81 atoms): 30 to 55 s each on one H100.", "RPBE points that settle a saddle, and its search for lower states, in the DFT code, 4 runs (81 atoms): 36 to 49 s each on one H100."]}